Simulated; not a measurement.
{"formula": "C7H5BrO3", "space_group": "P-1", "property": "Bader charges", "method": {"name": "r²SCAN+rVV10, with Bader's analysis of the density", "program": "our DFT code", "known_error": "In our tests on over 100 crystals, our DFT code's and VASP's mean charges of an element differed by 0.01 e in the median, and by about 0.3 e at most, in perchlorates, where our DFT code's match a calculation with all the electrons."}, "notes": ["Sites are numbered by element in the order of the structure's list, and are given only where an element's atoms differ by 0.05 e or more.", "A Bader charge is not an oxidation state: in a salt it's usually smaller, and in an alloy it also counts how the atoms share the space.", "Our own script averages the atoms' charges, and gives any maximum of the density on a bond between two like atoms of a non-metal or metalloid to those atoms.", "The remaining notes are on the crystal's structure and ground state.", "In a crystal of molecules, the gap in r²SCAN+rVV10 was typically 35 to 45% narrower than by G₀W₀ in our tests."], "values": {"mean_charges_e": {"C": 0.31, "H": 0.32, "O": -1.23, "Br": -0.09}, "charges_of_unlike_sites_e": {"C1": 1.61, "C2": 0.01, "C3": 0.01, "C4": -0.1, "C5": 0.03, "C6": 0.61, "C7": 0.01, "H1": 0.08, "H2": 0.66, "H3": 0.12, "H4": 0.64, "H5": 0.09, "O1": -1.23, "O2": -1.26, "O3": -1.2}, "mean_basin_volumes_Å3": {"C": 9.1, "H": 4.6, "O": 17.0, "Br": 36.1}}, "structure": {"cell": {"a": 6.879, "b": 6.967, "c": 8.009, "alpha": 82.38, "beta": 74.04, "gamma": 71.19}, "sites": [["C", "2i", 0.0253, 0.3672, 0.2205], ["C", "2i", 0.046, 0.2883, 0.3946], ["C", "2i", 0.0872, 0.1441, 0.7288], ["C", "2i", 0.1082, 0.807, 0.3121], ["C", "2i", 0.1306, 0.7377, 0.477], ["C", "2i", 0.243, 0.2454, 0.436], ["C", "2i", 0.261, 0.1702, 0.6035], ["H", "2i", 0.1035, 0.087, 0.8585], ["H", "2i", 0.1633, 0.5302, 0.927], ["H", "2i", 0.2814, 0.7007, 0.5101], ["H", "2i", 0.3747, 0.3325, 0.2141], ["H", "2i", 0.4126, 0.1356, 0.6343], ["O", "2i", 0.1601, 0.6017, 0.8096], ["O", "2i", 0.1771, 0.4032, 0.1074], ["O", "2i", 0.4156, 0.2743, 0.3229], ["Br", "2i", 0.3472, 0.8336, 0.1332]], "relaxed_in": "r²SCAN+rVV10", "starting_structure": "a measured one from the Crystallography Open Database"}, "ground_state": {"method": "r²SCAN+rVV10", "program": "our DFT code", "energy_above_hull_meV_per_atom": 201, "magnetic_order": "none"}, "run_times": {"this_property": ["Our DFT code, r²SCAN+rVV10 single point with Bader charges (32 atoms, 120 k-points): 22 s on 16 vCPUs (AMD EPYC)."]}}